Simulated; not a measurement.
{"formula": "RhSb3", "space_group": "Im-3", "property": "the elastic constants, and the bulk, shear and Young's moduli, in a hybrid", "method": {"name": "small strains in a hybrid, starting from the crystal as relaxed in B3LYP", "program": "dft", "run_in": "B3LYP", "as_run": ["The DFT code strained the relaxed crystal in B3LYP. Its stresses are corrected for a coarse k-mesh by runs of r²SCAN. r²SCAN has next to no gap there, so that correction is rough. With unscreened exchange a metal's shear constants may be further off."], "in_general": "The crystal is strained slightly along each independent direction, in the hybrid that relaxed it and its own magnetic order. Each cell's atoms are relaxed on a coarse k-mesh, and r²SCAN's change of stress on a fine one corrects for that, except in a magnetic or correlated insulator, or where a strain nearly closes r²SCAN's gap. The moduli are Hill's means at 0 K. The DFT code relaxes the crystal and each strained cell's atoms, and gives the stresses. Our own scripts combine them and fit the constants.", "caveats": ["Those differ slightly, which adds to the error of any difference between the runs, and can by itself fail a check."]}, "caution": "Some of these results are doubtful; see the notes after them.", "structure": {"cell": {"a": 9.429}, "sites": [["Rh", "8c", 0.25, 0.25, 0.25], ["Sb", "24g", 0, 0.1535, 0.3405]], "relaxed_in": "B3LYP", "starting_structure": "a measured one from the Crystallography Open Database"}, "values": {"bulk_modulus_in_GPa": 85, "shear_modulus_in_GPa": 56, "Young's_modulus_in_GPa": 139}, "notes_on_the_results": {"notes": ["The DFT code strained the relaxed crystal in B3LYP. Its stresses are corrected for a coarse k-mesh by runs of r²SCAN. r²SCAN has next to no gap there, so that correction is rough. With unscreened exchange a metal's shear constants may be further off.", "Elastic constants in GPa (atoms relaxed under strains of about 2%): C₁₁ = 172, C₁₂ = 42.0, C₄₄ = 51.1.", "A polycrystal, by Hill's mean: bulk modulus 85.5 GPa, shear modulus 56.4 GPa, Young's modulus 139 GPa, Poisson's ratio 0.23.", "With 27 k-points on the coarse mesh in place of 8, the bulk and shear moduli are 85.3 and 57.1 GPa, and single strains' stiffnesses move by up to 2%.", "Held at the hybrid's lattice and not its own, and with its atoms relaxed, r²SCAN gives a bulk modulus of 80.7 GPa and a shear modulus of 56.0 GPa."], "on_the_method": {"caveats": ["With 27 k-points on the coarse mesh in place of 8, the bulk and shear moduli are 85.3 and 57.1 GPa, and single strains' stiffnesses move by up to 2%."]}}, "run_times": {"this_calculation": ["r²SCAN relaxation in a fixed cell for the elastic constants, 3 runs (16 atoms, 7×7×7 k-mesh): from 64 s (4 steps) to 3.7 min (5 steps) on 16 vCPUs, summing to 6.8 min.", "B3LYP relaxation in a fixed cell for the elastic constants, 2 runs (16 atoms, 2×2×2 k-mesh, 4 steps): 21 to 40 s each on 16 vCPUs.", "r²SCAN single point for the elastic constants, 4 runs (16 atoms): from 8 s (2×2×2 k-mesh) to 11 s (3×3×3 k-mesh) on 4 vCPUs (AMD EPYC), summing to 38 s.", "r²SCAN single point for the elastic constants, 2 runs (16 atoms, 7×7×7 k-mesh): 25 s each on 16 vCPUs (AMD EPYC).", "B3LYP single point for the elastic constants, 2 runs (16 atoms, 3×3×3 k-mesh): 2.3 to 2.6 min each on 16 vCPUs.", "Together these used 3.7 vCPU-hours."]}}